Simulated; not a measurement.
{"material": "amorphous SiO₂/largely crystalline HfO₂ with an oxide layer of 75% Ti and 25% Pr", "family": "dipole layers between amorphous silica and largely crystalline hafnia", "design": {"dopant": "Ti", "codopant": "Pr", "share": 25}, "added_cations_1e14_per_cm2": {"Pr": 1.81, "Ti": 5.44}, "method": "Learned potentials made this structure. NEP89 quenched the two films, and PET-MAD relaxed them, and then, with every mass set to 25 u, melted the middle of the stack at 5000 K, held it at 3200 K for 4.5 ps, cooled it to 1400 K in 9 ps and then to 100 K, and relaxed it. r²SCAN in our DFT code at 500 eV (PAW, Γ point, dipole correction) then relaxed it for up to 12 steps, towards 0.12 eV/Å. Atoms tagged 0 stayed where the potentials put them, and those tagged 2 moved as one body. The undoped stacks' and crystalline oxides' values were calculated beforehand in our DFT code, with the same PAW files. A threshold shift is the vacuum step of a blank, which is the same stack with a layer of HfO₂, less this stack's. The learned potential is poor for open 4f shells, so it melted La in place of Pr, and only the DFT relaxation tells the two apart. There Pr is trivalent, with its 4f electrons held in the core, so their levels are left out of the gap.", "check_against_measurements": "This method missed its check: for six elements, differences between mean shifts were 0.32 V off, where 0.25 was allowed and predicting no change gives 0.44. That supports a large change's direction, and not its size. The other quantities are unchecked. No measured shift was compared for Pr. Measured with Ti alone, in other stacks: about +0.25 V for 1 nm of its oxide (Maeng et al., Applied Physics Letters 96, 082905, 2010).", "limits": "There is no silicon channel, gate metal or fixed charge, and the layer was put at the interface by hand. The potentials have no explicit long-range electrostatics. PET-MAD's energies favour large dipoles more than r²SCAN's do, so it probably exaggerates differences between layers. The slab's free faces can set its gap. The melt's height is fixed by an assumed volume for each oxide, which the added thickness mostly repeats.", "note": "This is one small glass. Its step scatters from glass to glass by 0.6 to 1.2 V, depending on the layer, so only the mean of many is a prediction. A state's shares are as our DFT code divides it among the atoms, and another division would give other shares.", "caution": "Some of these results are doubtful; see the notes after them.", "zero_of_the_shifts": "The blank only adds HfO₂ to HfO₂, which should shift nothing, yet its vacuum step lies 0.26 ± 0.05 V from that of the stack with no layer, for an unknown cause. So the zero of these shifts is unsure by about that much, and those from the blank were mostly more negative than the measured ones. This layer's mean shift is negative from the blank and positive from the stack with no layer, so the calculation doesn't show which way it moves a threshold.", "threshold_shift_of_all_cells_V": {"mean": -0.144, "standard_error": 0.068, "cells": 127, "mean_from_the_stack_with_no_layer": 0.122}, "r2SCAN": {"vacuum_step_hafnia_less_silica_eV": -1.07, "slab_gap_eV": 3.32, "highest_filled_state_shares": {"O": 0.95, "Si": 0.0, "Hf": 0.04, "Ti": 0.0, "Pr": 0.0}, "lowest_empty_state_shares": {"O": 0.21, "Si": 0.01, "Hf": 0.01, "Ti": 0.77, "Pr": 0.0}, "threshold_shift_V": -0.825, "largest_force_left_eV_per_angstrom": 0.102, "dopants": {"Pr": {"effective_coordination_number": 5.07, "oxygen_bond_angstrom": 2.384, "share_of_its_oxygens_on_Si": 0.58, "share_of_its_oxygens_on_Hf": 0.33}, "Ti": {"effective_coordination_number": 4.3, "oxygen_bond_angstrom": 1.859, "share_of_its_oxygens_on_Si": 0.59, "share_of_its_oxygens_on_Hf": 0.27}}, "Si_O_Si_bridges": 38, "oxygens_on_one_Si": 21, "O_O_bonds": 0}, "structure_from_the_learned_potentials": {"cell_angstrom": [10.5, 10.5, 29.0], "elements": "O O O O Si Si O Si Si Si Si O O Si O O O O Si O O O Si O O O Si Si O Si Si Si Si O O O O Si O O O Si O Si O O O O Si O O O O O O Si Si O Si O O O O O Si O O O O Si O O Hf O O O O O O O O O O O O O O Hf O Hf O Hf O O Hf O O O O O Hf Hf O Hf O O O O O Hf O Hf Hf Hf O Hf O Hf O Hf O O O O O O Hf Hf Hf O Hf O O O Hf Hf Hf O O O O Hf Hf O O O O Ti Ti Pr O Ti O O Ti O Pr O O O O O O O Ti O Ti", "tags": "11100110101111110100100100100100010101110111101110000011010011101010010111211112112221122211221212112121222222211222121212121112221211212112111211111111111111111111111", "positions_angstrom": [[1.465, 5.296, 11.13], [0.878, 6.544, 13.132], [1.121, 3.822, 14.059], [1.158, 9.436, 7.163], [10.282, 9.322, 7.969], [8.586, 7.331, 12.605], [2.53, 0.263, 12.923], [3.871, 9.848, 6.477], [0.342, 2.56, 13.364], [7.702, 5.45, 6.428], [3.709, 0.252, 9.37], [4.304, 6.995, 10.673], [0.567, 6.862, 9.592], [9.693, 9.733, 10.918], [4.558, 8.555, 12.704], [8.787, 5.816, 12.006], [6.388, 6.367, 6.229], [1.304, 2.394, 12.005], [8.786, 3.986, 8.821], [4.925, 8.612, 6.307], [10.321, 4.356, 9.121], [4.45, 1.598, 8.798], [5.206, 7.167, 6.99], [9.334, 2.787, 12.978], [5.641, 7.363, 8.555], [8.546, 9.056, 5.389], [6.035, 8.242, 13.261], [4.771, 2.083, 7.285], [7.656, 3.997, 5.694], [1.027, 5.313, 9.542], [1.164, 9.407, 5.551], [3.706, 4.853, 7.885], [9.131, 0.048, 5.792], [4.805, 4.909, 9.075], [3.899, 6.18, 6.95], [8.135, 3.72, 10.282], [9.299, 10.493, 7.422], [7.631, 4.878, 11.34], [5.092, 1.17, 15.84], [0.272, 0.105, 11.721], [9.624, 7.906, 7.508], [1.708, 0.871, 11.647], [6.706, 5.876, 10.499], [6.08, 2.42, 15.528], [4.448, 9.734, 10.4], [0.422, 7.996, 5.143], [2.403, 0.765, 10.197], [6.632, 9.705, 13.722], [5.385, 6.281, 9.724], [3.931, 3.467, 7.053], [6.352, 2.299, 7.153], [4.395, 0.877, 6.242], [0.125, 0.099, 5.085], [2.744, 9.601, 5.292], [8.265, 10.355, 10.909], [1.688, 0.07, 14.328], [9.46, 7.758, 5.873], [2.285, 8.376, 11.346], [7.792, 2.586, 6.499], [8.871, 6.288, 5.652], [6.785, 4.075, 12.431], [5.237, 3.583, 14.74], [7.142, 7.863, 12.12], [8.246, 1.367, 5.51], [3.909, 8.458, 11.251], [8.867, 2.793, 7.71], [0.502, 1.19, 14.268], [2.251, 5.004, 8.584], [7.91, 5.144, 8.034], [1.858, 9.434, 19.049], [3.472, 9.816, 8.065], [10.448, 9.448, 9.535], [2.005, 2.503, 18.659], [5.963, 7.081, 14.329], [1.48, 9.541, 23.912], [3.069, 9.527, 20.26], [8.713, 0.765, 18.297], [5.572, 5.044, 18.015], [5.749, 6.166, 20.198], [6.723, 6.042, 23.915], [5.712, 9.598, 20.084], [3.151, 4.21, 18.268], [1.795, 7.79, 22.095], [9.538, 9.546, 23.862], [9.534, 6.05, 23.869], [0.529, 9.481, 20.238], [0.507, 2.479, 20.029], [5.575, 0.793, 23.483], [4.325, 4.3, 21.902], [8.167, 6.046, 22.393], [8.483, 9.493, 20.234], [4.643, 7.894, 19.786], [4.325, 0.793, 21.897], [7.051, 4.295, 22.099], [7.214, 6.091, 18.612], [7.05, 0.794, 22.099], [0.444, 5.936, 19.899], [4.281, 6.053, 23.86], [6.78, 3.075, 16.771], [7.729, 9.291, 16.406], [5.579, 4.294, 23.486], [4.738, 0.926, 19.772], [7.049, 7.794, 22.101], [4.602, 4.482, 19.688], [1.798, 0.793, 22.095], [9.577, 0.794, 21.909], [9.537, 2.544, 23.864], [6.724, 9.544, 23.915], [1.796, 4.297, 22.089], [2.913, 9.542, 22.379], [4.282, 9.545, 23.852], [9.975, 0.715, 19.86], [1.438, 7.132, 15.058], [0.332, 0.792, 23.49], [9.576, 4.297, 21.91], [5.575, 7.794, 23.487], [2.511, 0.432, 15.664], [0.333, 4.293, 23.49], [3.222, 9.169, 17.977], [0.33, 7.791, 23.493], [1.243, 0.458, 18.545], [1.479, 6.039, 23.913], [8.698, 7.761, 18.233], [1.48, 2.546, 23.906], [2.633, 6.594, 16.648], [1.177, 7.952, 18.598], [7.399, 2.366, 18.504], [2.916, 6.044, 22.382], [8.165, 9.544, 22.391], [4.282, 2.545, 23.851], [9.808, 4.221, 19.78], [6.724, 2.544, 23.91], [6.178, 0.643, 18.213], [7.202, 1.496, 14.771], [8.167, 2.544, 22.389], [9.96, 7.727, 19.848], [2.914, 2.546, 22.377], [5.774, 2.703, 19.744], [8.511, 2.466, 20.286], [9.578, 7.791, 21.909], [8.477, 6.096, 20.278], [1.833, 5.853, 18.346], [7.311, 9.486, 18.567], [4.324, 7.793, 21.899], [8.807, 7.556, 14.169], [3.221, 2.533, 20.273], [3.645, 1.302, 18.112], [6.446, 10.234, 15.433], [0.926, 7.205, 11.381], [4.915, 5.921, 15.88], [5.286, 1.827, 12.355], [3.831, 10.446, 16.741], [6.035, 7.851, 18.286], [7.477, 6.25, 16.488], [8.641, 7.485, 16.065], [0.689, 4.11, 18.145], [7.612, 1.436, 12.414], [9.722, 8.22, 11.71], [10.36, 6.815, 16.204], [4.989, 9.237, 15.94], [8.296, 4.276, 18.473], [2.992, 5.9, 14.232], [3.198, 6.218, 19.916], [3.606, 4.192, 12.212], [2.117, 4.919, 12.993], [1.292, 9.019, 14.542], [5.086, 3.442, 12.852]]}, "structure_after_r2SCAN": {"cell_angstrom": [10.5, 10.5, 29.0], "elements": "O O O O Si Si O Si Si Si Si O O Si O O O O Si O O O Si O O O Si Si O Si Si Si Si O O O O Si O O O Si O Si O O O O Si O O O O O O Si Si O Si O O O O O Si O O O O Si O O Hf O O O O O O O O O O O O O O Hf O Hf O Hf O O Hf O O O O O Hf Hf O Hf O O O O O Hf O Hf Hf Hf O Hf O Hf O Hf O O O O O O Hf Hf Hf O Hf O O O Hf Hf Hf O O O O Hf Hf O O O O Ti Ti Pr O Ti O O Ti O Pr O O O O O O O Ti O Ti", "tags": "11100110101111110100100100100100010101110111101110000011010011101010010111211112112221122211221212112121222222211222121212121112221211212112111211111111111111111111111", "positions_angstrom": [[1.413, 5.36, 11.204], [1.09, 6.792, 13.219], [0.946, 3.908, 13.955], [1.158, 9.436, 7.163], [10.282, 9.322, 7.969], [8.581, 7.372, 12.745], [2.598, 0.381, 12.938], [3.871, 9.848, 6.477], [0.28, 2.579, 13.272], [7.702, 5.45, 6.428], [3.72, 0.244, 9.371], [4.392, 7.022, 10.74], [0.661, 6.914, 9.601], [9.673, 9.727, 10.972], [4.571, 8.649, 12.747], [8.736, 5.826, 12.182], [6.388, 6.367, 6.229], [1.23, 2.371, 11.921], [8.786, 3.986, 8.821], [4.925, 8.612, 6.307], [10.311, 4.419, 9.133], [4.45, 1.598, 8.798], [5.206, 7.167, 6.99], [9.27, 2.726, 12.867], [5.641, 7.363, 8.555], [8.546, 9.056, 5.389], [6.008, 8.398, 13.443], [4.771, 2.083, 7.285], [7.656, 3.997, 5.694], [1.046, 5.342, 9.584], [1.164, 9.407, 5.551], [3.706, 4.853, 7.885], [9.131, 0.048, 5.792], [4.808, 4.935, 9.086], [3.899, 6.18, 6.95], [8.148, 3.756, 10.296], [9.299, 10.493, 7.422], [7.642, 4.908, 11.374], [5.398, 1.588, 16.142], [0.34, -0.017, 11.765], [9.624, 7.906, 7.508], [1.709, 0.853, 11.654], [6.776, 5.936, 10.496], [6.41, 2.769, 15.664], [4.528, 9.761, 10.387], [0.422, 7.996, 5.143], [2.415, 0.727, 10.203], [6.615, 9.889, 13.822], [5.423, 6.296, 9.741], [3.931, 3.467, 7.053], [6.352, 2.299, 7.153], [4.395, 0.877, 6.242], [0.125, 0.099, 5.085], [2.744, 9.601, 5.292], [8.256, 10.37, 11.031], [1.857, 0.316, 14.407], [9.46, 7.758, 5.873], [2.359, 8.444, 11.29], [7.792, 2.586, 6.499], [8.871, 6.288, 5.652], [6.722, 4.054, 12.368], [5.472, 3.896, 14.912], [7.099, 7.868, 12.345], [8.246, 1.367, 5.51], [3.987, 8.5, 11.269], [8.867, 2.793, 7.71], [0.556, 1.294, 14.272], [2.251, 5.004, 8.584], [7.91, 5.144, 8.034], [2.096, 10.039, 19.288], [3.472, 9.816, 8.065], [10.365, 9.45, 9.547], [2.265, 3.103, 18.891], [5.844, 7.366, 14.622], [1.764, 10.15, 24.147], [3.333, 10.145, 20.479], [8.961, 1.356, 18.514], [5.906, 5.481, 18.26], [6.012, 6.732, 20.412], [7.007, 6.652, 24.15], [5.975, 10.181, 20.313], [3.435, 4.814, 18.47], [2.079, 8.4, 22.331], [9.822, 10.155, 24.098], [9.818, 6.659, 24.105], [0.787, 10.085, 20.482], [0.774, 3.081, 20.261], [5.859, 1.402, 23.719], [4.609, 4.91, 22.137], [8.451, 6.656, 22.628], [8.741, 10.08, 20.445], [4.924, 8.479, 20.032], [4.609, 1.403, 22.132], [7.335, 4.904, 22.334], [7.472, 6.673, 18.839], [7.334, 1.404, 22.334], [0.703, 6.542, 20.153], [4.565, 6.662, 24.096], [7.221, 3.474, 16.819], [7.889, 9.744, 16.542], [5.863, 4.904, 23.722], [4.98, 1.502, 19.97], [7.333, 8.404, 22.337], [4.87, 5.039, 19.93], [2.082, 1.402, 22.33], [9.861, 1.404, 22.144], [9.821, 3.154, 24.099], [7.008, 10.154, 24.15], [2.08, 4.906, 22.325], [3.197, 10.152, 22.614], [4.566, 10.155, 24.087], [10.224, 1.322, 20.081], [1.628, 7.381, 15.24], [0.616, 1.402, 23.725], [9.86, 4.906, 22.145], [5.859, 8.403, 23.723], [2.741, 0.905, 15.637], [0.617, 4.903, 23.726], [3.415, 9.778, 18.185], [0.614, 8.401, 23.729], [1.475, 1.064, 18.777], [1.763, 6.649, 24.148], [8.951, 8.332, 18.425], [1.764, 3.156, 24.142], [2.867, 7.101, 16.843], [1.42, 8.544, 18.837], [7.649, 2.971, 18.706], [3.2, 6.654, 22.617], [8.449, 10.154, 22.626], [4.566, 3.155, 24.086], [10.075, 4.821, 20.01], [7.008, 3.154, 24.146], [6.443, 1.248, 18.503], [7.339, 1.758, 14.782], [8.451, 3.154, 22.625], [10.199, 8.332, 20.068], [3.198, 3.155, 22.612], [6.031, 3.288, 19.974], [8.776, 3.058, 20.5], [9.862, 8.401, 22.144], [8.736, 6.706, 20.504], [2.09, 6.465, 18.615], [7.562, 10.074, 18.778], [4.608, 8.402, 22.134], [8.882, 7.728, 14.279], [3.49, 3.142, 20.488], [3.872, 1.882, 18.29], [6.562, 10.543, 15.538], [0.978, 7.3, 11.393], [4.967, 6.032, 16.156], [5.137, 1.943, 12.714], [3.968, 10.988, 16.885], [6.295, 8.427, 18.536], [7.67, 6.765, 16.708], [8.827, 7.934, 16.208], [0.963, 4.728, 18.398], [7.453, 1.494, 12.414], [9.683, 8.187, 11.732], [10.543, 7.226, 16.368], [5.09, 9.701, 16.166], [8.572, 4.868, 18.693], [2.923, 5.805, 14.62], [3.47, 6.817, 20.148], [3.558, 4.332, 12.408], [2.073, 5.068, 13.172], [1.56, 9.273, 14.774], [5.049, 3.6, 13.06]]}, "notes_on_the_results": {"known_limit": "Where our DFT code holds a lanthanide's 4f shell in the core, it uses pslibrary's PAW files with an added f projector. That projector was set by agreement with VASP, so a repeat in VASP isn't wholly independent. "}, "run_times": ["melt and quench of 2 cells with the learned potential PET-MAD, 64 runs (167 atoms): 2,218 to 6,392 s each on 4 vCPUs (AMD EPYC, Intel Xeon).", "r²SCAN relaxation in our DFT code, 128 runs (167 atoms): 130 to 1,013 s each on 16 vCPUs (AMD EPYC, Intel Xeon).", "HSE06 single point in our DFT code, 4 runs (167 atoms): 500 to 757 s each on 16 vCPUs (AMD EPYC)."]}